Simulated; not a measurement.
{"formula": "BaRh4Sb12", "space_group": "Im-3", "property": "relaxed structure and formation energy", "method": {"name": "r²SCAN+rVV10", "program": "dft"}, "notes": ["A learned potential took the relaxation's first steps, and DFT finished it. No distortion of lower symmetry was looked for, except any that an order of spins or orbitals brings, so the crystal may be unstable against one.", "The values with spin–orbit coupling rest on a further run, with no atom moved. All the others leave it out.", "The hull is built from a list of measured and predicted phases of these elements, in the same method. Most of those were relaxed by a learned potential and then loosely by DFT, which in a few left the potential's cell as it was.", "In our tests the cohesive energies of 22 transition metals missed by 0.4 eV per atom on average, and a compound carries its elements' errors in proportion.", "The states at the Fermi level are averaged over about 0.1 eV.", "The formation energy is relative to bcc Ba, fcc Rh and rhombohedral Sb.", "Our list of phases has no other structure of this formula, so none was compared."], "values": {"formation_energy_eV_per_atom": -0.535, "energy_above_hull_meV_per_atom": 12, "cohesive_energy_eV_per_atom": 4.01, "band_gap_eV": 0.0, "states_at_fermi_level_per_eV_per_atom": 0.46, "unenhanced_sommerfeld_coefficient_mJ_per_K2_per_mol_of_atoms": 1.09, "density_g_per_cm3": 8.1, "volume_Å3_per_atom": 24.25, "magnetic_order": "none", "formation_energy_with_spin_orbit_eV_per_atom": -0.531, "band_gap_with_spin_orbit_eV": 0.0, "states_at_fermi_level_with_spin_orbit_per_eV_per_atom": 0.49, "dimensions_of_bonding": 3, "is_polar": false, "nearest_neighbours_Å": {"Rh–Sb": 2.65, "Ba–Sb": 3.55}, "neighbours": {"Ba": "12 Sb at 3.55 Å", "Rh": "6 Sb at 2.65 Å [octahedron, angles 83 to 97°]", "Sb": "2 Rh at 2.65 Å (124° apart), 2 Sb at 2.92 and 2.96 Å and 1 Ba at 3.55 Å [4 more Sb at 3.53 Å]"}, "lowest_mixture_of_other_formulas": [{"formula": "RhSb3", "space_group": "Im-3", "share_of_atoms": 0.588, "formation_energy_eV_per_atom": -0.436, "structure_is_from": "the Materials Project"}, {"formula": "RhSb2", "space_group": "P2_1/c", "share_of_atoms": 0.265, "formation_energy_eV_per_atom": -0.511, "structure_is_from": "the Materials Project"}, {"formula": "Ba2Sb3", "space_group": "P2_1/c", "share_of_atoms": 0.147, "formation_energy_eV_per_atom": -1.057, "structure_is_from": "the Materials Project"}], "energy_above_that_mixture_meV_per_atom": 12}, "structure": {"cell": {"a": 9.377}, "sites": [["Ba", "2a", 0, 0, 0], ["Rh", "8c", 0.25, 0.25, 0.25], ["Sb", "24g", 0, 0.1577, 0.3441]], "relaxed_in": "r²SCAN+rVV10", "before_relaxation": {"source": "a calculated one from the Alexandria database", "space_group": "Im-3", "cell": {"a": 9.479}, "sites": [["Ba", "2a", 0, 0, 0], ["Rh", "8c", 0.25, 0.25, 0.25], ["Sb", "24g", 0, 0.1583, 0.3439]]}}, "notes_on_the_results": {"notes": ["The relaxed crystal is itself among the listed phases, one from Alexandria.", "No lower state came from starting with parallel or opposed spins."], "on_the_method": {"known_error": "On compounds with a large volume per atom in our tests, it missed measured formation enthalpies by 0.06 eV per atom and volumes by 1.7% on average. Its competing phases and elements may have used any of our builds. Put on one zero, their energies agreed within 0.13 meV per atom in nine of ten, but about one magnetic run in fifty ended in another state."}}, "run_times": {"relaxation_and_ground_state": ["The learned potential PET-MAD, first guess at the structure, which DFT may not use (17 atoms): 13 s on 4 vCPUs (AMD EPYC).", "r²SCAN+rVV10 single point, 3 runs (17 atoms): from 17 s (108 k-points, light settings) to 21 s (3×3×3 k-mesh, spin-polarised) on 4 vCPUs (Intel Xeon), summing to 56 s.", "r²SCAN+rVV10 single point, 6 runs: from 9 s (17 atoms, 5×5×5 k-mesh, spin-polarised, light settings) to 35 s (34 atoms, 54 k-points, spin-polarised, light settings) on 16 vCPUs (Intel Xeon), summing to 2.1 min.", "r²SCAN+rVV10 relaxation (17 atoms, 5×5×5 k-mesh, 6 steps): 15 s on 16 vCPUs (AMD EPYC).", "r²SCAN+rVV10 single point with band energies (17 atoms, 5×5×5 k-mesh, bands at 35 k-points): 13 s on 16 vCPUs (Intel Xeon).", "r²SCAN+rVV10 single point with density of states (17 atoms, 4×4×4 k-mesh, 8×8×8 k-mesh for the density of states): 15 s on 16 vCPUs (Intel Xeon).", "r²SCAN+rVV10+SOC single point with density of states (17 atoms, 4×4×4 k-mesh, 8×8×8 k-mesh for the density of states): 22 s on 16 vCPUs (AMD EPYC).", "Together these used 56 vCPU-minutes."]}}